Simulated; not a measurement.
{"formula": "NaGaGe2O6", "space_group": "C2/c", "property": "Seebeck coefficient against doping and temperature", "of": {"carriers": "holes"}, "method": {"name": "Boltzmann equation at a constant relaxation time, on HSE06's bands with spin–orbit coupling, as our own script fitted them to its levels and r²SCAN's", "program": "The DFT code and BoltzTraP2 26.3.1", "known_error": "In our only tests with gaps over 1 eV in r²SCAN, on three oxides and TiCoSb, whose gaps reach 2.2 eV, it fell short of all 14 measured coefficients, typically by a third."}, "notes": ["BoltzTraP2 interpolated the bands from 184 k-points that symmetry leaves distinct, and misses further points near the edges by about 2 meV.", "Each mass is that of one parabolic band with as many holes and the same conductivity or Seebeck coefficient.", "The values without an axis are for grains of all orientations side by side. In so low a symmetry the axes are the conductivity's principal ones, which are found anew at each doping and temperature.", "While one sign of carrier conducts, the coefficient depends on how the relaxation time changes with energy, and not on its length. The second set of values has scattering in proportion to the density of states, which in doped crystals missed measurements by more, nearly always falling short, and sometimes had the wrong sign.", "Doping only moves the Fermi level in the static crystal's bands, which is crude at 10²¹ per cm³. Phonon drag and polarons are left out, and whether the crystal can be so doped or so heated isn't calculated.", "The remaining notes are on the crystal's structure and ground state.", "The gap in r²SCAN is typically 20 to 30% too narrow, by our tests."], "caution": "Some of these results are doubtful; see the notes after them.", "structure": {"cell": {"a": 9.92, "b": 8.81, "c": 5.465, "beta": 107.34}, "sites": [["Na", "4e", 0, 0.1959, 0.25], ["Ga", "4e", 0, 0.593, 0.25], ["Ge", "8f", 0.2116, 0.0962, 0.7734], ["O", "8f", 0.1034, 0.4188, 0.1269], ["O", "8f", 0.1374, 0.0132, 0.9946], ["O", "8f", 0.142, 0.2749, 0.692]], "relaxed_in": "r²SCAN", "starting_structure": "a measured one from the Crystallography Open Database"}, "values": {"net_doping_per_cm3": [1e+18, 1e+19, 1e+20, 1e+21], "seebeck_coefficient_microvolt_per_K": {"300 K": [677, 479, 286, 136], "600 K": [786, 588, 391, 203], "900 K": [834, 636, 438, 242]}, "seebeck_coefficient_with_scattering_by_density_of_states_microvolt_per_K": {"300 K": [603, 405, 210, 44], "600 K": [703, 505, 308, 124], "900 K": [765, 566, 369, 177]}, "seebeck_coefficient_by_axis_microvolt_per_K": {"best conducting": {"300 K": [673, 476, 282, 141], "600 K": [791, 593, 396, 210], "900 K": [838, 640, 442, 247]}, "second": {"300 K": [676, 478, 285, 132], "600 K": [788, 589, 392, 206], "900 K": [836, 638, 440, 245]}, "third": {"300 K": [683, 486, 293, 133], "600 K": [777, 579, 381, 188], "900 K": [821, 623, 425, 229]}}, "conductivity_over_relaxation_time_1e18_per_ohm_m_s": {"300 K": [0.0075, 0.075, 0.74, 6.3], "600 K": [0.0054, 0.054, 0.53, 4.8], "900 K": [0.0039, 0.039, 0.38, 3.6]}, "conductivity_over_relaxation_time_by_axis_1e18_per_ohm_m_s": {"best conducting": {"300 K": [0.0095, 0.094, 0.93, 7.6], "600 K": [0.0069, 0.068, 0.68, 6.2], "900 K": [0.005, 0.05, 0.5, 4.7]}, "second": {"300 K": [0.0076, 0.076, 0.75, 6.4], "600 K": [0.0054, 0.054, 0.53, 4.9], "900 K": [0.0039, 0.039, 0.39, 3.6]}, "third": {"300 K": [0.0055, 0.055, 0.55, 4.9], "600 K": [0.0039, 0.039, 0.39, 3.5], "900 K": [0.0027, 0.027, 0.26, 2.4]}}, "fermi_level_below_the_valence_band_top_eV": {"300 K": [-0.14, -0.08, -0.01, 0.07], "600 K": [-0.35, -0.23, -0.11, 0.02], "900 K": [-0.59, -0.41, -0.23, -0.04]}, "conductivity_mass_in_electron_masses": {"300 K": [3.8, 3.8, 3.8, 4.5], "600 K": [5.2, 5.2, 5.3, 5.8], "900 K": [7.3, 7.3, 7.4, 7.9]}, "seebeck_mass_in_electron_masses": {"300 K": [4.1, 4.1, 4.2, 5.3], "600 K": [4.8, 4.8, 4.9, 4.9], "900 K": [4.7, 4.7, 4.6, 4.6]}, "highest_power_factor_over_relaxation_time_1e10_W_per_m_K2_s": {"300 K": 12, "600 K": 20, "900 K": 21}, "doping_at_that_power_factor_per_cm3": {"300 K": 1e+21, "600 K": 1e+21, "900 K": 1e+21}, "seebeck_coefficient_at_that_power_factor_microvolt_per_K": {"300 K": 136, "600 K": 203, "900 K": 242}, "gap_of_these_bands_eV": 4.8}, "ground_state": {"method": "r²SCAN", "program": "dft", "energy_above_hull_meV_per_atom": 0, "magnetic_order": "none"}, "notes_on_the_results": {"notes": ["The bands are r²SCAN's, corrected by a fit to HSE06's own levels at 38 k-points. Near the edges the fit misses a point that is left out of it by about 6 meV, on average.", "The bands have a gap of 4.80 eV, against a gap of 3.66 eV in r²SCAN with spin–orbit coupling.", "Within 0.3 eV of their top, the valence bands have maxima at the zone-boundary point k = (1, 0, 0) (one valley), at a point near k = (0.05, 0.68, −0.03) (2 valleys, 0.11 eV lower), at the zone-boundary point k = (0, 0, 0.5) (one valley, 0.26 eV lower) and at a point near k = (0.47, 0.2, 0.06) (2 valleys, 0.28 eV lower). Here k is in the reciprocal axes of the conventional cell. Valleys with a barrier of under 15 meV between them count as one.", "The highest power factor is sought among the dopings of 10¹⁷ to 10²¹ per cm³ that give the coefficient the carriers' own sign, and leave the Fermi level within 0.5 eV of the gap. At 300, 600 and 900 K it is still rising at one of those limits."]}, "run_times": {"this_property": ["r²SCAN+SOC single point with band energies, 5 runs (20 atoms, 45 k-points): from 13 s (bands at 8 k-points) to 42 s (bands at 67 k-points) on 16 vCPUs (AMD EPYC), summing to 2.2 min.", "Gaussian-process model of a hybrid's correction to the bands, 3 runs: 1 to 2 s each on 4 vCPUs (Intel Xeon), summing to 5 s.", "HSE06+SOC single point with band energies, 3 runs (20 atoms, 18 k-points, light settings): from 84 s (bands at 9 k-points) to 1.9 min (bands at 12 k-points) on 16 vCPUs (AMD EPYC), summing to 4.9 min.", "BoltzTraP2, band interpolation and Boltzmann transport (20 atoms, 13 bands, 184 irreducible k-points): 5 s on 4 vCPUs (Intel Xeon).", "BoltzTraP2, band interpolation and search for valleys (20 atoms, 13 bands, 184 irreducible k-points): 3 s on 4 vCPUs (Intel Xeon).", "Together these used 1.9 vCPU-hours."]}}